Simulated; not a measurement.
{"property": "adsorption energy beyond DFT", "adsorbate": "Cl", "adsorbate_name": "chlorine atom", "adsorbate_formula": "Cl", "surface": "bare Pt(111)", "series": ["Adsorption of single atoms on bare Pt(111), changing the element", "Adsorption of Cl on the close-packed faces of bare metals, changing the metal"], "definition": "The energy of the slab with one adsorbate, less those of the relaxed clean slab and the free adsorbate, so that a negative one means binding. It has no zero-point, thermal or spin–orbit term.", "slab": "The slab was cut from the bulk crystal, with 4 atomic layers. The lowest 2 are held at the bulk's places. Its cell has 64 Pt, and one adsorbate on one side, which is 0.94 per nm².", "structures": "A value beyond DFT is from single points on r²SCAN+rVV10's lattice and structures, and not at its own minimum. The structure with the adsorbate is the lowest found in which it stays whole, from poses that learned potentials proposed. It is bonded to 3 Pt of the surface, in a hollow with no atom of the next layer beneath it.", "methods": {"RPA": "Exact exchange and the RPA's correlation on PBEsol's orbitals, with PAW, cutoffs of 570 eV for the orbitals and 200 eV for the response, and the DFT code's own corrections for that cutoff and for the mesh. It takes the whole slab, without spin, in a cell 22 Å high, with a shifted 2×2 mesh, and the free adsorbate in a box, spin-polarised, with 1 unpaired electron. The slab has Fermi–Dirac smearing of 0.1 eV.", "the functionals": "Plane-wave PAW DFT, with a dipole correction and Gaussian smearing of 0.2 eV, extrapolated to none. r²SCAN+rVV10 relaxed the slabs at a cutoff of 570 eV with a Γ-centred 3×3 mesh. rev-vdW-DF2, vdW-DF2 and RPBE each relaxed the lowest structure and its references again, with no search of its own (so a looser form may be lower in it) and with the slab scaled to its own lattice, at 510 eV (570 for vdW-DF2). The free adsorbate is in a box, at Γ with 0.01 eV of smearing. The DFT code's cutoffs are the middle of a smooth edge, and its single points have its search for lower electronic states. The slab's runs have no spin, and that with the adsorbate was tested for a magnetic state."}, "known_errors": {"beyond DFT": "This sort of face and adsorbate is unchecked against measurements. Against 14 measured energies of H, O, I, CH₃, CO and NO on late transition metals, RPA erred by 0.12 eV (6%) on average, which met our marks; r²SCAN+rVV10 erred by 0.54 eV (27%) in the same cases. In tests of convergence alone, a finer mesh or a higher response cutoff moved the RPA by 0.01 eV (1%) on average.", "the functionals": "Against 21 measured energies of atoms, CH₃, CO and NO on late transition metals, most at a higher coverage than ours, r²SCAN+rVV10 failed our check. It missed them by 0.55 eV on average (23% of their mean), always binding too strongly, and changes between like cases by 0.14 eV (38%). The other methods' errors in the energies were 20% in rev-vdW-DF2, 8% in vdW-DF2 and 8% in RPBE. For CO and NO alone r²SCAN+rVV10's error was 51%, and it put CO on another site on 4 of 5 metals where it is measured on top. None of those adsorbates had Cl. Against the RPA on its own structures, on Cu, Ru, Mo and TiN, r²SCAN+rVV10 bound molecules more strongly by 0.42 eV on average (44%, in 38 cases), and atoms and radicals by 0.45 eV (12%, in 17). rev-vdW-DF2 did so by 21% and 13%. In 70 random cases, two searches that were at least as thorough as this one differed by over 0.05 eV in five (by up to 1.2 eV, or about 50%), and in a sixth only one of them found a minimum with the molecule whole. So a lower structure is missed in a few per cent or more. In 25 cases, 1.3 to 2 times the area moved the energy by 0.02 eV on average (1%), and 0.19 at most. On ten metallic faces two more held layers moved CO's and O's energies by 0.06 eV on average (2%), and by 0.13 at most."}, "notes": ["The energies here count from the unsheared slab, with the crystal's own stacking."], "doubts": ["Some of these results are doubtful; see the notes after them."], "adsorption_energy_eV": {"RPA": -2.45, "r²SCAN+rVV10": -3.0, "rev-vdW-DF2": -2.87, "vdW-DF2": -2.41, "RPBE": -2.3}, "agreement": "All the methods agree on the sign.", "structure": {"about": "In Å, from the slab's nearest atom, with z along the outward normal.", "cell_ang": [[11.102, 0.0, 0.0], [-5.551, 9.615, 0.0], [0.0, 0.0, 24.0]], "adsorbate": ["Cl -1.50 -0.86 1.75"], "nearest_atoms_of_the_slab": ["Pt 0.00 0.00 0.00", "Pt -1.50 -2.59 0.00", "Pt -2.99 0.00 0.00", "Pt 1.32 -2.49 -0.03", "Pt -4.31 -2.49 -0.03", "Pt -1.50 2.38 -0.03", "Pt -0.11 -1.66 -2.28", "Pt -2.88 -1.66 -2.28", "Pt -1.50 0.74 -2.28", "Pt 2.71 -0.06 0.01"]}, "notes_on_the_results": {"doubts": ["In r²SCAN+rVV10, the DFT code gave the warning unconfirmed_nonmagnetic_state for the slab with the adsorbate."]}, "run_times": ["the RPA on PBEsol's orbitals, in the DFT code, 2 runs (64 to 65 atoms): 173 to 176 s each on one H200.", "the RPA on PBEsol's orbitals, for the free adsorbate, in the DFT code (1 atoms): 16 s on one H200."]}